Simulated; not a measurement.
{"material": "amorphous Al₈₉Si₁₁ oxynitride with 42% N", "nominal_atomic_percent": {"Al": 38.95, "N": 23.62, "O": 32.62, "Si": 4.81}, "how_its_cells_were_made": "The learned potential PET-MAD-S 1.6 cooled 6 melts of about 104 atoms (starting temperature 3600 to 4100 K) at 79 to 250 K/ps, with its pressure corrected to DFT's, to 45% of their starting temperature, and then to 300 K in a few ps. VASP, in r²SCAN+rVV10 without spin, then relaxed each glass's atoms and volume at 0 K. Springs kept the hot anions from pairing. So fast a quench leaves more disorder than a real glass has, and the composition may really crystallise or unmix.", "cell": "Number 2 of 6. One cell's values scatter about the glass's.", "atoms_in_the_cell": {"Al": 41, "N": 25, "O": 34, "Si": 5}, "structure": {"method": "A learned potential's quench, last relaxed in r²SCAN+rVV10 by our DFT code.", "cubic_cell_side_angstrom": 10.414, "positions_angstrom": {"Al": [[7.65, 4.63, 1.46], [0.46, 0.82, 4.46], [4.25, 9.46, 6.97], [4.0, 9.77, 0.88], [0.84, 1.54, 0.45], [0.67, 7.96, 4.65], [8.43, 3.78, 4.25], [8.7, 2.08, 2.2], [7.24, 6.33, 8.24], [6.34, 5.5, 6.13], [2.44, 6.14, 2.72], [3.2, 7.4, 9.17], [6.97, 0.23, 7.05], [7.03, 3.27, 7.53], [8.31, 1.52, 9.44], [6.14, 1.32, 1.35], [9.72, 10.01, 1.35], [5.43, 1.23, 9.19], [9.63, 9.91, 6.95], [8.49, 6.56, 3.29], [6.52, 9.26, 9.67], [3.23, 2.34, 10.15], [7.82, 0.41, 4.13], [1.13, 8.89, 9.48], [2.07, 6.92, 6.99], [6.02, 2.8, 4.48], [9.44, 6.67, 6.47], [4.26, 4.31, 8.07], [4.69, 0.03, 3.94], [4.28, 1.91, 6.53], [6.82, 8.3, 5.27], [5.65, 5.66, 3.26], [3.42, 3.41, 4.45], [1.54, 1.02, 7.63], [1.85, 9.43, 2.71], [1.47, 4.54, 7.81], [0.58, 5.13, 4.95], [8.67, 7.61, 0.37], [1.11, 3.31, 2.81], [10.09, 2.69, 6.66], [4.06, 7.47, 4.7]], "N": [[9.23, 6.4, 1.6], [5.6, 9.99, 8.21], [0.71, 5.69, 6.65], [7.02, 7.79, 3.46], [5.54, 8.62, 0.94], [10.34, 8.41, 0.33], [0.56, 4.42, 9.39], [10.41, 0.97, 6.19], [7.48, 5.02, 3.3], [1.27, 7.68, 2.76], [1.78, 2.99, 1.12], [8.91, 3.07, 8.03], [6.05, 4.9, 7.88], [7.45, 6.97, 6.47], [9.43, 1.3, 0.52], [6.31, 0.08, 2.85], [4.45, 1.71, 4.63], [2.0, 4.64, 3.8], [9.82, 6.54, 4.54], [7.67, 2.17, 3.92], [4.49, 1.14, 0.44], [1.72, 5.9, 1.02], [4.92, 9.05, 5.23], [7.14, 7.46, 9.71], [7.81, 9.84, 5.66]], "O": [[3.22, 4.09, 9.81], [9.41, 0.4, 3.13], [6.76, 2.36, 9.06], [4.51, 6.57, 9.87], [5.2, 6.18, 5.06], [1.57, 2.01, 3.88], [8.96, 5.85, 8.21], [6.19, 1.8, 6.66], [1.19, 9.67, 4.31], [4.07, 6.74, 3.01], [1.39, 2.85, 7.24], [3.16, 0.5, 6.94], [2.36, 7.4, 5.26], [1.1, 0.07, 1.52], [2.87, 8.93, 10.19], [3.58, 7.98, 7.53], [4.93, 4.01, 3.57], [9.86, 3.75, 5.27], [8.13, 9.06, 1.39], [0.6, 10.02, 8.27], [6.13, 5.79, 1.34], [9.73, 3.42, 2.67], [3.56, 9.81, 2.63], [3.0, 5.53, 7.82], [8.37, 0.13, 8.19], [7.16, 2.76, 1.44], [1.5, 7.39, 8.68], [4.26, 2.4, 8.41], [7.05, 3.93, 5.67], [3.9, 3.64, 6.24], [10.24, 8.33, 6.36], [1.89, 1.38, 9.44], [8.29, 4.51, 10.26], [6.93, 0.41, 10.38]], "Si": [[5.74, 7.0, 0.33], [9.33, 4.44, 9.05], [1.73, 4.44, 0.17], [6.7, 8.93, 2.26], [0.43, 7.02, 1.39]]}}, "density": {"method": "The volume that VASP's r²SCAN+rVV10 gave after the learned potential's quench.", "known_error": "It was 4% from the measured density (root mean square) in 45 oxide glasses and dense films.", "g_per_cm3": 3.15}, "thermal_conductivity": {"method": "Calculated by the harmonic theory of Allen and Feldman, in r²SCAN+rVV10 without spin, by our plane-wave PAW DFT code. That relaxed the cell's atoms again at its volume, to 0.003 eV/Å, and found its force constants by perturbation theory, at 500 eV and Γ. They were interpolated to 4×4×4 wavevectors, with the long-ranged forces of the Born charges. A mode's diffusivity sums its couplings to the others by the heat flux, and we gave that sum's delta function a Gaussian's standard deviation of 1.5 meV, which is four spacings of the lower half of the modes. The modes have Bose–Einstein statistics, and the structure is frozen at every temperature. Anharmonicity, the long free paths of sound waves, any electrons' heat and a film's interfaces are left out.", "known_error": "It usually reads low, and it failed its check on films. For about 55 bulk oxide glasses at room temperature, it gave a median 0.8 of the measured value, and 0.65 to 1.1 for eight in ten. About a quarter of those were measured as diffusivities, which we multiplied by our own heat capacities. For 19 oxide and nitride films the median was 0.8 too, but that range was 0.5 to 1.6, and it predicted the changes between one laboratory's films no better than assuming none. In–Zn and In–Ga–Zn oxides read 0.45 to 0.75, and no oxide of Hf or Zr could be checked. Other temperatures are nearly unchecked, and the cold values can be much lower still, as Si₃N₄'s was at 100 K.", "cautions": ["Some of these results are doubtful; see the notes after them."], "at_300_k_w_per_m_k": 1.5, "along_x_y_and_z_at_300_k_w_per_m_k": [1.54, 1.48, 1.47], "by_temperature_w_per_m_k": {"100 K": 0.553, "150 K": 0.893, "200 K": 1.16, "250 K": 1.35, "300 K": 1.5, "400 K": 1.68, "500 K": 1.79, "600 K": 1.85}, "notes_on_the_results": {"cautions": ["In this cell, halving or doubling the Gaussian changes the value at 100 K by 15%."]}}, "dielectric_response": {"method": "Perturbation theory in r²SCAN+rVV10 by our DFT code, on a shifted 2×2×2 mesh, with the ions' part from the harmonic modes at Γ. One soft mode can dominate that part in a cell.", "known_error": "These weren't themselves checked against measurements. In 356 oxide cells both constants were a median 2% above those of a method in VASP, whose static constant erred by about 25% against measured oxides. That one was 1.6 to 1.8 times too high for five of nine films with much La or Zr, and only 0.4 to 0.6 of the four highest measured constants, those of Nb₂O₅, SrTa₂O₆, LaLuO₃ and a bismuth borate.", "electronic_dielectric_constant": 3.44, "static_dielectric_constant": 12.4, "mean_born_charges_e": {"Al": 2.71, "N": -2.29, "O": -2.02, "Si": 3.01}}, "notes_on_the_results": {"remarks": ["1 of the 6 melts showed Bragg peaks at first, and ended amorphous only when cooled again, faster."]}, "run_times": ["r²SCAN+rVV10 relaxation, perturbation theory with a field and Allen–Feldman sums in our DFT code (105 atoms): 350 s on 16 vCPUs (AMD EPYC)."]}